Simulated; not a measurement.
{"formula": "Y5C", "space_group": "R-3m", "property": "relaxed structure and formation energy", "method": {"name": "r²SCAN", "program": "dft", "known_error": "On alloys and other crystals with few anions or none in our tests, it missed measured formation enthalpies by 0.05 eV per atom and volumes by 1.5% on average. Its competing phases and elements may have used any of our builds. Put on one zero, their energies agreed within 0.13 meV per atom in nine of ten, but about one magnetic run in fifty ended in another state."}, "notes": ["A learned potential took the relaxation's first steps, and DFT finished it. No distortion of lower symmetry was looked for, except any that an order of spins or orbitals brings, so the crystal may be unstable against one.", "The hull is built from a list of measured and predicted phases of these elements, in the same method. Most of those were relaxed by a learned potential and then loosely by DFT, which in a few left the potential's cell as it was.", "In our tests the cohesive energies of 22 transition metals missed by 0.4 eV per atom on average, and a compound carries its elements' errors in proportion.", "The states at the Fermi level are averaged over about 0.1 eV.", "A label such as Y1 counts that element's sites, in the structure's order.", "The formation energy is relative to hcp Y (ferromagnetic in r²SCAN, unlike the real metal; the moments lower that metal by about 40 meV per Y atom) and graphite.", "Our list of phases has no other structure of this formula, so none was compared.", "r²SCAN can give a metal moments that are too large, or that the real one lacks, and can choose the wrong order."], "values": {"formation_energy_eV_per_atom": -0.178, "energy_above_hull_meV_per_atom": 31, "cohesive_energy_eV_per_atom": 4.88, "band_gap_eV": 0.0, "states_at_fermi_level_per_eV_per_atom": 0.81, "unenhanced_sommerfeld_coefficient_mJ_per_K2_per_mol_of_atoms": 1.92, "density_g_per_cm3": 4.43, "volume_Å3_per_atom": 28.51, "magnetic_order": "antiferromagnetic", "kind_of_order_is_decided_in_this_method": true, "net_moment_μB_per_formula_unit": 0.0, "dimensions_of_bonding": 3, "is_polar": false, "nearest_neighbours_Å": {"Y–C": 2.48, "Y–Y": 3.4}, "neighbours": {"Y1": "12 Y (6 at 3.59 and 6 at 3.61 Å) [cuboctahedron]", "Y2": "3 C at 2.48 Å and 12 Y (3 at 3.40, 6 at 3.61 and 3 at 3.92 Å)", "Y3": "12 Y (3 at 3.59, 6 at 3.61 and 3 at 3.92 Å) [cuboctahedron]", "C": "6 Y at 2.48 Å [CY₆ octahedron, angles 87 to 93°]"}, "lowest_mixture_of_other_formulas": [{"formula": "Y2C", "space_group": "R-3m", "share_of_atoms": 0.5, "formation_energy_eV_per_atom": -0.418, "structure_is_from": "the Materials Project"}, {"formula": "Y", "share_of_atoms": 0.5}], "energy_above_that_mixture_meV_per_atom": 31}, "structure": {"cell": {"a": 3.608, "c": 45.516}, "sites": [["Y", "3a", 0, 0, 0], ["Y", "6c", 0, 0, 0.1962], ["Y", "6c", 0, 0, 0.3975], ["C", "3b", 0, 0, 0.5]], "relaxed_in": "r²SCAN", "before_relaxation": {"source": "a calculated one, made by putting other elements into a structure from the Materials Project or the Crystallography Open Database and relaxing it with the learned potential PET-OMat", "space_group": "R-3m", "cell": {"a": 3.584, "c": 45}, "sites": [["Y", "3a", 0, 0, 0], ["Y", "6c", 0, 0, 0.1966], ["Y", "6c", 0, 0, 0.3974], ["C", "3b", 0, 0, 0.5]]}}, "notes_on_the_results": {"notes": ["Through its 3 C, Y2 shares edges with 3 Y, and corners with 9 Y (Y–C–Y 93 to 180°)."]}, "run_times": {"relaxation_and_ground_state": ["r²SCAN single point, 11 runs: from 6 s (6 atoms, 200 k-points, light settings) to 1.8 min (12 atoms, 100 k-points, spin-polarised, light settings) on 4 vCPUs, summing to 6.2 min.", "r²SCAN single point, 2 runs (12 atoms, 100 k-points, spin-polarised, light settings): 24 s to 1.7 min each on 16 vCPUs (Intel Xeon).", "r²SCAN relaxation, 2 runs (6 atoms, 200 k-points, spin-polarised): 20 s (5 steps) and 43 s (4 steps) on 4 vCPUs (Intel Xeon Platinum 8488C).", "r²SCAN single point with band energies (6 atoms, 675 k-points, bands at 160 k-points, spin-polarised): 4 s on one H100 GPU.", "Together these used 62 vCPU-minutes and 4 s of an H100."]}}